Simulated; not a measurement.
{"formula": "RbMnCr2O8", "space_group": "P-1", "property": "band gap", "method": {"name": "HSE06, without phonons or spin–orbit coupling", "program": "dft", "known_error": "In our tests on 44 magnetic insulators of 3d metals, HSE06 missed the measured gap, mostly an edge of absorption, by 0.7 eV on average, and was usually too wide."}, "notes": ["Whether the gap is direct is judged in the zone of the magnetic cell, which is twice as large as the crystal's primitive cell and folds its bands.", "Excitations within a partly filled d shell can absorb light far below this gap.", "The remaining notes are on the crystal's structure and ground state.", "r²SCAN+U can choose the wrong magnetic order, or give one to a crystal that really has none."], "values": {"band_gap_eV": 2.6, "gap_type": "indirect", "least_direct_gap_eV": 2.69, "sizes_of_the_largest_moments_within_atomic_spheres_μB": {"Mn": 3.27}}, "structure": {"cell": {"a": 4.994, "b": 5.133, "c": 8.074, "alpha": 82.73, "beta": 85.32, "gamma": 66.44}, "sites": [["Rb", "1a", 0, 0, 0], ["Mn", "1b", 0, 0, 0.5], ["Cr", "2i", 0.3865, 0.3718, 0.3025], ["O", "2i", 0.2476, 0.7929, 0.6801], ["O", "2i", 0.2215, 0.2304, 0.4507], ["O", "2i", 0.2781, 0.7114, 0.3238], ["O", "2i", 0.3095, 0.3375, 0.1205]], "relaxed_in": "r²SCAN+U (U = 1.7 eV on Mn and 1 eV on Cr)", "starting_structure": "a calculated one from the Open Quantum Materials Database"}, "ground_state": {"method": "r²SCAN+U", "program": "dft", "energy_above_hull_meV_per_atom": 11, "band_gap_eV": 1.37, "magnetic_order": "antiferromagnetic"}, "run_times": {"this_property": ["HSE06 single point with band energies (24 atoms, 24 k-points, bands at 5 k-points, spin-polarised): 42 s on 16 vCPUs (AMD EPYC)."]}}